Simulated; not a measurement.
{"molecule": "Re(NMe2)", "what": "The cross section and rate for the ionisation of (dimethylamido)rhenium by electrons, with its polarisability, in the gas", "formula": "C2H6NRe", "ligands": {"NMe2": "dimethylamido"}, "about": "Each species is calculated as one molecule in vacuum, in its lowest form found. Molecules are chosen to fill series, and some have never been made.", "series": ["The ions of M(NMe2), in the gas", "The ions of ReX, in the gas", "The ions of ReOₙ(NMe2), in the gas"], "method": {"structure": "The lowest form found of the neutral, a quintet, from starts that the learned potential OrbMol-v2 proposed. It was relaxed in ωB97X-D3(BJ), in PySCF.", "cross_section": "The binary-encounter-Bethe (BEB) model of Kim and Rudd (Phys. Rev. A 50, 3954), a formula with no fitted constant, on the binding and kinetic energies of Hartree–Fock orbitals from PySCF 2.15.1. Those are in def2-TZVP. The level with the largest share (86%) of the orbital that ωB97X-D3(BJ)'s ion lacks is moved to ωB97M-V's vertical ionisation energy, as is any that lies above that, and the others keep Hartree–Fock's energies, which are often too deep. The rates depend strongly on those levels, so they're rougher than the peak. It's the total over all the ions that a collision gives, but leaves out excitation followed by autoionisation. Orbitals of like energies are listed together. Atoms beyond Ne have that basis uncontracted, and SBKJC core potentials, after Huo and Kim (Chem. Phys. Lett. 319, 576). Ionisation from those cores is left out.", "on_G₀W₀'s_levels": "The same sum, on ωB97X-D3(BJ)'s orbitals in that basis, with their binding energies from PySCF's G₀W₀ (density-fitted, by analytic continuation), and with no level moved. Each estimates a band of the photoelectron spectrum, without spin–orbit coupling, though beyond about 20 eV a real band often breaks up into satellites. Levels that DFT puts deeper than 40 eV only keep DFT's energies, and are marked so. A level's make-up is Löwdin's, in the free atoms' orbitals. Each spin has levels of its own, which only roughly stand for the ion's multiplets.", "dipole_and_polarisability": "ωB97M-V without its VV10 term, in PySCF, with all electrons in x2c-TZVPPall and diffuse functions. The polarisability is the electronic part alone, from the dipole in small static fields."}, "checks_against_measurements": ["On 1 measured peak cross section of a transition metal's compound, BEB on Hartree–Fock's levels is off by 0.30 Å² (2.0%), but that is too few to judge. BEB on G₀W₀'s levels is off by 9.7%.", "The rates, and the cross sections away from the peak, aren't checked.", "On 23 measured first photoelectron bands of transition metals' compounds (mostly closed shells), G₀W₀ is off by a mean of 0.25 eV (2.6%) and at most 0.7 eV, which passes the limit of 5% that was set beforehand. Their deeper levels aren't checked.", "On 16 measured polarisabilities (of hydrides, halides, three metallocenes and OsO4), ωB97M-V is off by a mean of 0.31 Å³ (3.6%), which passes the limit of 6% that was set beforehand, as do its trends. It had no case like this one, so this counts as unchecked."], "vertical_ionisation_energy_eV": {"ωB97M-V": 6.98, "PBE0-D3(BJ)": 6.56, "r²SCAN-D4": 6.46, "B2GP-PLYP-D3(BJ)": 6.79, "CCSD(T)": 6.83}, "Hartree–Fock_orbitals_[binding_eV,kinetic_eV,electrons]": [[5.8, 10.2, 1, "moved to the ionisation energy"], [8.4, 48.3, 1], [9.5, 27.3, 1], [9.7, 39.5, 1], [11.6, 53.5, 1], [12.0, 50.9, 2], [12.9, 45.0, 1], [13.2, 40.9, 1], [13.5, 41.6, 1], [14.2, 33.3, 2], [14.8, 27.5, 2], [16.4, 34.4, 1], [16.8, 34.8, 1], [17.0, 26.9, 2], [17.4, 30.2, 2], [22.7, 40.3, 2], [26.1, 37.0, 2], [32.2, 47.6, 2], [53.6, 54.7, 2], [54.7, 53.5, 1], [61.4, 52.5, 3], [97.7, 40.2, 1], [102.9, 38.9, 1], [306.1, 436.0, 4], [422.8, 601.8, 2]], "BEB_cross_section_Å²": {"8 eV": 0.296, "10 eV": 1.04, "12 eV": 1.94, "15 eV": 3.48, "20 eV": 6.31, "30 eV": 10.1, "50 eV": 13.0, "70 eV": 13.4, "100 eV": 12.9, "200 eV": 10.2, "500 eV": 5.97, "1000 eV": 3.62}, "its_peak": {"eV": 70, "Å²": 13.4}, "BEB_rate_coefficient_for_Maxwellian_electrons_m³_per_s": {"kT = 2 eV": {"value": 1.2e-15, "with_the_methods'_highest_and_lowest_ionisation_energies": [1.2e-15, 1.6e-15]}, "kT = 3 eV": {"value": 5.9e-15, "with_the_methods'_highest_and_lowest_ionisation_energies": [5.9e-15, 7.2e-15]}, "kT = 5 eV": {"value": 2.7e-14, "with_the_methods'_highest_and_lowest_ionisation_energies": [2.7e-14, 3e-14]}, "kT = 10 eV": {"value": 1.1e-13, "with_the_methods'_highest_and_lowest_ionisation_energies": [1.1e-13, 1.2e-13]}}, "on_G₀W₀'s_levels": {"G₀W₀_levels_[binding_eV,kinetic_eV,electrons,make-up]": [[6.4, 17.8, 1, "78% Re 6s"], [7.0, 49.4, 1, "45% N 2p, 40% Re 5d"], [8.4, 23.6, 1, "70% Re 6s, 26% Re 5d"], [8.9, 40.3, 1, "59% N 2p"], [9.0, 49.9, 3, "98% Re 5d"], [10.5, 42.8, 1, "56% Re 5d, 26% N 2p"], [12.2, 42.2, 1, "35% N 2p, 26% C 2p"], [12.5, 41.9, 1, "30% N 2p, 27% C 2p"], [13.4, 33.5, 2, "54% C 2p, 34% H 1s"], [14.1, 28.2, 2, "59% C 2p, 38% H 1s"], [15.4, 35.9, 2, "45% C 2p, 30% N 2p"], [15.7, 27.0, 2, "50% C 2p, 24% H 1s"], [16.1, 30.8, 2, "44% C 2p, 24% N 2p"], [20.3, 41.5, 2, "31% H 1s, 23% C 2s"], [23.1, 38.3, 2, "47% C 2s, 31% H 1s"], [27.6, 48.5, 2, "44% N 2s, 26% C 2s"], [50.2, 54.1, 3, "99% Re 5p", "DFT's"], [53.3, 53.3, 3, "99% Re 5p", "DFT's"], [88.8, 40.6, 1, "99% Re 5s", "DFT's"], [91.0, 40.1, 1, "99% Re 5s", "DFT's"], [280.2, 435.5, 4, "99% C 1s", "DFT's"], [392.2, 601.4, 2, "100% N 1s", "DFT's"]], "BEB_cross_section_Å²": {"8 eV": 0.539, "10 eV": 1.72, "12 eV": 3.14, "15 eV": 5.24, "20 eV": 8.7, "30 eV": 13.1, "50 eV": 16.0, "70 eV": 16.3, "100 eV": 15.5, "200 eV": 12.0, "500 eV": 6.96, "1000 eV": 4.2}, "its_peak": {"eV": 65, "Å²": 16.4}, "BEB_rate_coefficient_for_Maxwellian_electrons_m³_per_s": {"kT = 2 eV": 1.9e-15, "kT = 3 eV": 9.1e-15, "kT = 5 eV": 3.9e-14, "kT = 10 eV": 1.5e-13}, "agreement": "Its first level, at 6.43 eV, is 7% below ωB97M-V's vertical ionisation energy without its spin–orbit shift. Its peak is 22% above that on Hartree–Fock's levels, and its rate at kT = 3 eV is 54% above theirs."}, "in_ωB97M-V": {"dipole_moment_D": 0.81, "mean_polarisability_Å³": 14.9}, "atoms_in_ωB97X-D3(BJ)_Å": "Re 0.000 0.000 0.000; C 1.622 2.453 -0.249; N 0.862 1.423 -0.927; C 0.823 1.555 -2.369; H 1.200 3.447 -0.448; H 1.607 2.288 0.830; H 2.669 2.452 -0.579; H 0.236 0.747 -2.810; H 1.834 1.513 -2.796; H 0.365 2.509 -2.663", "run_times": ["ωB97X-D3(BJ) relaxations of a neutral species, with its vibrations, and its single points in four functionals and with spin–orbit coupling, and its ions at that structure, its Hartree–Fock orbitals and its dipole in small fields, in PySCF (10 atoms): 1,908 s on 4 vCPUs (AMD EPYC).", "ωB97X-D3(BJ) single points of a neutral and its cation, with the neutral's Hartree–Fock orbitals and G0W0 levels, in PySCF (10 atoms): 60 s on 4 vCPUs (AMD EPYC)."]}